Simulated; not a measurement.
{"formula": "Ni3In", "space_group": "Pm-3m", "property": "surface energy and work function", "of": {"face": "(1 1 1)", "termination": "Ni3In, with Ni3In at 2.13 Å beneath it as cut"}, "method": {"name": "r²SCAN on a slab", "program": "dft", "known_error": "In our r²SCAN tests on four faces of Fe and Ni, work functions were 0.25 to 1.0 eV too low, and Fe's mean surface energy matched measurement; other magnets' are untested."}, "notes": ["The slab was started in the crystal's magnetic order, and no other was tried at the face.", "The surface stress is rough: in our test on one face of a metal, it went from 0.8 to 1.9 N/m with the mesh and the thickness.", "The moments are sizes, for each element's outermost atoms, however deep those lie. Each is within a sphere whose radius is about 0.4 of its atom's shortest bond, so a change in that bond at the face changes the value by that alone.", "The cut breaks 25.3 Ni–In (2.62 Å) and 25.3 Ni–Ni (2.62 Å) bonds per nm², for the two new faces together.", "The slab is bare and stoichiometric. A learned potential (PET-OMat) chose its cut and starting positions, from which r²SCAN relaxed it. A reconstruction may have been missed, and no other thickness was tried.", "The remaining notes are on the crystal's structure and ground state.", "A real form can lie above another if it is made at high pressure or temperature. DFT can also misrank two forms, as r²SCAN puts rutile above anatase, and hcp Co above bcc.", "r²SCAN can give a metal moments that are too large, or that the real one lacks, and can choose the wrong order."], "caution": "The crystal's structure or ground state is in some doubt; see the notes after the results.", "structure": {"cell": {"a": 3.699}, "sites": [["Ni", "3c", 0, 0.5, 0.5], ["In", "1a", 0, 0, 0]], "relaxed_in": "r²SCAN", "starting_structure": "a calculated one from the Materials Project", "slab": {"atoms": 20, "thickness_A": 10.7, "surface_cell": {"a": 5.23, "b": 5.23, "gamma": 60.0}}}, "values": {"surface_energy_J_per_m2": 1.44, "work_function_eV": 4.61, "tensile_surface_stress_averaged_over_directions_N_per_m": 2.2, "outer_atoms_move_out_from_slab_middle_A": {"Ni": -0.14, "In": 0.25}, "moment_within_spheres_of_topmost_atoms_μB": {"Ni": 0.49}, "their_moment_within_spheres_in_the_crystal_μB": {"Ni": 0.36}}, "ground_state": {"method": "r²SCAN", "program": "dft", "energy_above_hull_meV_per_atom": 71, "magnetic_order": "ferromagnetic"}, "notes_on_the_results": {"notes": ["The remaining notes are on the crystal's structure and ground state.", "Another structure of this formula, one from the Materials Project in space group P6_3/mmc, lies 20 meV per atom below the crystal."]}, "run_times": {"this_property": ["The learned potential PET-OMat, first guess at the structure, which DFT may not use (4 atoms): 8 s on 4 vCPUs (AMD EPYC).", "The learned potential PET-OMat, screening and relaxations of candidate slabs, 3 runs (at most 96 atoms): from 22 s (1 face) to 77 s (8 faces) on 16 vCPUs, summing to 2.2 min.", "r²SCAN relaxation in a fixed cell, 4 runs (spin-polarised, cell with vacuum): from 21 s (20 atoms, 49 k-points, 5 steps) to 55 s (32 atoms, 35 k-points, 4 steps) on 16 vCPUs, summing to 2.2 min.", "r²SCAN single point, 5 runs (spin-polarised): from 20 s (12 atoms, 225 k-points, cell with vacuum) to 1.7 min (32 atoms, 88 k-points, cell with vacuum) on 16 vCPUs, summing to 3.8 min.", "r²SCAN single point, 3 runs (4 atoms, spin-polarised): from 21 s (4,050 k-points) to 72 s (4,125 k-points) on 4 vCPUs (AMD EPYC), summing to 2.4 min.", "Together these used 2.4 vCPU-hours.", "These runs were for 4 cuts of its faces together."]}}